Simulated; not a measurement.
{"formula": "Ru2TaGa", "space_group": "Fm-3m", "property": "band gap", "method": {"name": "HSE06, without phonons or spin–orbit coupling, but for the values that name the coupling", "program": "dft"}, "notes": ["The change that spin–orbit coupling makes to the gap is from HSE06 made self-consistent with it."], "caution": "The crystal's structure or ground state is in some doubt; see the notes after the results.", "values": {"band_gap_eV": 0.33, "gap_type": "indirect", "valence_top_at": "Γ", "conduction_bottom_at": "X", "least_direct_gap_eV": 0.75, "least_direct_gap_at": "Γ", "band_gap_with_spin_orbit_eV": 0.25, "least_direct_gap_with_spin_orbit_eV": 0.68}, "structure": {"cell": {"a": 6.15}, "sites": [["Ru", "8c", 0.25, 0.25, 0.25], ["Ta", "4a", 0, 0, 0], ["Ga", "4b", 0.5, 0.5, 0.5]], "relaxed_in": "r²SCAN", "starting_structure": "a calculated one from the Open Quantum Materials Database"}, "ground_state": {"method": "r²SCAN", "program": "dft", "energy_above_hull_meV_per_atom": 0, "band_gap_eV": 0.0, "band_gap_with_spin_orbit_eV": 0.0, "magnetic_order": "none"}, "notes_on_the_results": {"notes": ["The remaining notes are on the crystal's structure and ground state.", "The ground state's bands, in r²SCAN, touch or overlap only slightly, and that functional can close a real gap."], "on_the_method": {"known_error": "In our tests on 13 compounds of Ru, Rh or Os without moments, to which it gave under 2.3 eV, HSE06's gap was always wider than the measured one, by 0.35 eV on average."}}, "run_times": {"this_property": ["HSE06 single point (4 atoms, 6×6×6 k-mesh): 11 s on 16 vCPUs (AMD EPYC).", "HSE06 single point with band energies (4 atoms, 6×6×6 k-mesh, bands at 2 k-points): 10 s on 16 vCPUs (AMD EPYC).", "HSE06+SOC single point (4 atoms, 6×6×6 k-mesh): 46 s on 16 vCPUs (AMD EPYC).", "HSE06+SOC single point with band energies (4 atoms, 6×6×6 k-mesh, bands at 2 k-points): 70 s on 16 vCPUs (AMD EPYC).", "Together these used 37 vCPU-minutes."]}}